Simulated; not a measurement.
{"formula": "ZnCoSi2O6", "space_group": "Pbca", "property": "refractive index and optical absorption", "method": {"name": "r²SCAN+U by independent particles, moved to HSE06's gap, without excitons, local fields, phonons or spin–orbit coupling", "program": "dft", "known_error": "We have no test on magnets, and in our tests on 54 other crystals with direct gaps over 1.2 eV, it missed the refractive index measured below the gap by 3% on average."}, "notes": ["In a magnet one shift for all transitions is crude, and those within an ion's own shell, which colour many such crystals, are missing.", "The onsets share the error of HSE06's gap. In our tests on 44 magnetic insulators of 3d metals, HSE06 missed the measured gap, mostly an edge of absorption, by 0.7 eV on average, and was usually too wide.", "The remaining notes are on the crystal's structure and ground state.", "In our tests on oxides, the gap in r²SCAN with a U missed measured ones by 0.5 eV on average, and was about as often too wide as too narrow.", "r²SCAN+U can choose the wrong magnetic order, or give one to a crystal that really has none."], "caution": "The crystal's structure or ground state is in some doubt; see the notes after the results.", "values": {"refractive_index_at_long_wavelengths": 1.74, "electronic_permittivity": 3.02, "refractive_index_at_589_nm": 1.76, "refractive_index_at_589_nm_by_polarisation": {"along a": 1.76, "along b": 1.76, "along c": 1.75}, "birefringence_at_long_wavelengths": 0.012, "birefringence_at_589_nm": 0.013, "abbe_number": 60, "onset_of_direct_absorption_at_1_per_μm_eV": 4.98, "onset_above_band_gap_eV": 0.06, "onset_of_direct_absorption_at_10_per_μm_eV": 6.62, "direct_absorption_at_589_nm_per_μm": 0, "efficiency_of_an_ideal_solar_cell_0.5_μm_thick_by_direct_absorption_percent": 0.0}, "structure": {"cell": {"a": 5.198, "b": 18.302, "c": 8.938}, "sites": [["Zn", "8c", 0.1274, 0.1242, 0.1523], ["Co", "8c", 0.1367, 0.1232, 0.5126], ["Si", "8c", 0.0543, 0.7284, 0.6595], ["Si", "8c", 0.2043, 0.0269, 0.8357], ["O", "8c", 0.041, 0.6832, 0.1611], ["O", "8c", 0.0574, 0.691, 0.4976], ["O", "8c", 0.098, 0.5523, 0.698], ["O", "8c", 0.1722, 0.1971, 0.73], ["O", "8c", 0.1917, 0.5675, 0.9822], ["O", "8c", 0.2052, 0.5618, 0.3401]], "relaxed_in": "r²SCAN+U (U = 2.3 eV on Co)", "starting_structure": "a calculated one from the Materials Project"}, "ground_state": {"method": "r²SCAN+U", "program": "dft", "energy_above_hull_meV_per_atom": 25, "magnetic_order": "antiferromagnetic", "kind_of_order_is_decided_in_this_method": false}, "notes_on_the_results": {"notes": ["Every transition is moved up by 1.20 eV, which makes the least direct gap 4.98 eV, as in HSE06. The band gap in HSE06 is 4.92 eV, and without phonons nothing is absorbed between the two.", "The transition across r²SCAN+U's least direct gap, at Γ, is forbidden or nearly so: its Kane energy 2|p|²/m is under 0.01 eV. The first transition at that point whose mean Kane energy is 1 eV or more lies 1.83 eV higher.", "The polarisations' onsets lie close together: their spread, from where one reaches 1 per μm to where all do, is 0.03 eV.", "Up to 12 eV, the mean ε₂, smoothed by 0.1 eV, has a peak of 3.2 at 10.9 eV.", "The remaining notes are on the crystal's structure and ground state.", "Started from a learned potential's guess instead, DFT relaxes the crystal into another form, with space group Pbca and 11.04 Å³ per atom, which is 10 meV per atom lower.", "Another structure of this formula, one from the Materials Project in space group C2/c, lies 13 meV per atom below the crystal.", "The magnetic order is undecided, since the lowest states are too close to rank with confidence."]}, "run_times": {"this_property": ["HSE06 single point with band energies (80 atoms, 6 k-points, bands at 6 k-points, spin-polarised): 4.1 min on 32 vCPUs (Intel Xeon).", "r²SCAN+U single point with independent-particle optics (80 atoms, 48 k-points, 24-point k-mesh for the optics, 532 bands, k·p interpolation between the k-points, spin-polarised): 10 min on 16 vCPUs (Intel Xeon).", "r²SCAN+U single point with independent-particle optics (80 atoms, 48 k-points, 1 k-point for the optics, 163 empty bands, spin-polarised): 22 min on 16 vCPUs (Intel Xeon).", "Together these used 11 vCPU-hours."]}}